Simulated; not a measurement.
{"formula": "C14H13AgBF4N5", "space_group": "P-1", "property": "orbital make-up of the electronic states", "method": {"name": "r²SCAN+rVV10, with Löwdin's projections of the states", "program": "our DFT code", "known_error": "In our tests on 61 crystals, our DFT code and VASP agreed within 0.05 eV on a centre and 1 point on a share nine times in ten, but another choice of orbitals often changes a share by 10 to 60% of itself, and typically moves a centre by 0.1 eV, or by 0.3 for an early metal's d and 0.7 for a metal's p."}, "notes": ["Our DFT code projects the states on free atoms' orbitals, made orthogonal by Löwdin's method, and our own script averages over energy, so counts and shares are approximate.", "A shell's centre is the mean energy of the middle 80% of its filled states, over all its element's atoms, and its marks are the means around their 10% and 90% points. Its count includes its share of the bonds, so a formally empty shell has one too.", "What a shell has below the lowest energy that is counted, as in the 2s bands of N, O and F, is left out, so its count can be short.", "Energies are from the valence-band top, and states are counted down to −12 eV. A shell may have gaps between its marks, so its centre is a mean and needn't be a level. Weight in a distant band can pull a mark far out, and the centre too.", "The shares of the highest filled and the lowest empty state are means over any states that are degenerate with them. Those within 0.3 eV can differ, since a flatter band nearby can outweigh that state.", "The rest of the states lies in shells that aren't named, such as most elements' outer s, or in no orbital, as between the atoms. Most metals' empty p shells aren't projected on, so their neighbours' counts and shares take in part of that weight.", "The remaining notes are on the crystal's structure and ground state.", "r²SCAN+rVV10 puts Cu's and Ag's filled d levels too high, so such a compound's gap is typically 0.6 to 1.1 eV too narrow, and can close."], "structure": {"cell": {"a": 7.238, "b": 9.537, "c": 11.893, "alpha": 74.94, "beta": 75.02, "gamma": 84.24}, "sites": [["Ag", "2i", 0.2096, 0.4817, 0.4755], ["B", "2i", 0.3135, 0.0918, 0.7938], ["C", "2i", 0.0585, 0.3456, 0.0913], ["C", "2i", 0.0947, 0.2878, 0.2094], ["C", "2i", 0.1192, 0.1388, 0.2549], ["C", "2i", 0.1066, 0.3801, 0.2809], ["C", "2i", 0.1455, 0.0886, 0.3701], ["C", "2i", 0.1507, 0.1869, 0.4366], ["C", "2i", 0.2042, 0.7673, 0.2112], ["C", "2i", 0.234, 0.8316, 0.0842], ["C", "2i", 0.3403, 0.7336, 0.5468], ["C", "2i", 0.3565, 0.5144, 0.6847], ["C", "2i", 0.3832, 0.8095, 0.6213], ["C", "2i", 0.4049, 0.5825, 0.7632], ["C", "2i", 0.4148, 0.7339, 0.7312], ["C", "2i", 0.4391, 0.4932, 0.8751], ["N", "2i", 0.0154, 0.4817, 0.057], ["N", "2i", 0.1351, 0.3314, 0.391], ["N", "2i", 0.1801, 0.716, 0.313], ["N", "2i", 0.3231, 0.5889, 0.5792], ["N", "2i", 0.488, 0.5511, 0.9491], ["H", "2i", 0.0676, 0.2716, 0.0335], ["H", "2i", 0.1135, 0.0642, 0.2014], ["H", "2i", 0.0933, 0.4967, 0.2475], ["H", "2i", 0.1022, 0.8875, 0.0654], ["H", "2i", 0.1625, -0.0265, 0.4077], ["H", "2i", 0.1709, 0.1535, 0.5271], ["H", "2i", 0.2757, 0.7475, 0.0342], ["H", "2i", 0.3194, 0.7867, 0.4585], ["H", "2i", 0.3419, 0.3976, 0.7077], ["H", "2i", 0.3483, 0.909, 0.0561], ["H", "2i", 0.3909, 0.9269, 0.5939], ["H", "2i", 0.4202, 0.3764, 0.895], ["H", "2i", 0.448, 0.7906, 0.7911], ["F", "2i", 0.1711, -0.0113, 0.8307], ["F", "2i", 0.2699, 0.1887, 0.8688], ["F", "2i", 0.3211, 0.1694, 0.6745], ["F", "2i", 0.491, 0.0214, 0.8007]], "relaxed_in": "r²SCAN+rVV10", "starting_structure": "a measured one from the Crystallography Open Database"}, "values": {"filled_shells": {"Ag 4d": {"electrons_per_atom": 9.8, "centre_eV": -2.18, "lower_mark_eV": -3.9, "upper_mark_eV": -0.9}, "B 2p": {"electrons_per_atom": 0.8, "centre_eV": -6.48, "lower_mark_eV": -6.7, "upper_mark_eV": -5.5}, "C 2p": {"electrons_per_atom": 2.7, "centre_eV": -5.37, "lower_mark_eV": -9.7, "upper_mark_eV": -1.9}, "N 2p": {"electrons_per_atom": 3.4, "centre_eV": -4.23, "lower_mark_eV": -8.3, "upper_mark_eV": -0.8}, "H 1s": {"electrons_per_atom": 0.7, "centre_eV": -6.08, "lower_mark_eV": -9.7, "upper_mark_eV": -3.1}, "F 2p": {"electrons_per_atom": 5.6, "centre_eV": -4.24, "lower_mark_eV": -7.0, "upper_mark_eV": -2.7}}, "shares_within_0.3_eV_of_the_valence_band_top_percent": {"Ag 4d": 48, "N 2p": 24, "C 2p": 7, "H 1s": 2, "the rest": 19}, "shares_within_0.3_eV_of_the_conduction_band_bottom_percent": {"C 2p": 82, "N 2p": 15, "the rest": 3}, "shares_of_the_highest_filled_state_percent": {"Ag 4d": 46, "N 2p": 24, "C 2p": 9, "H 1s": 2, "the rest": 18}, "shares_of_the_lowest_empty_state_percent": {"C 2p": 83, "N 2p": 14, "the rest": 2}}, "ground_state": {"method": "r²SCAN+rVV10", "program": "our DFT code", "energy_above_hull_meV_per_atom": 271, "magnetic_order": "none"}, "notes_on_the_results": {"notes": ["The remaining notes are on the crystal's structure and ground state.", "Its volume ends 6% smaller than in the measured structure from which it began. The calculation leaves out thermal and zero-point expansion."]}, "run_times": {"this_property": ["Our DFT code, r²SCAN+rVV10 single point with density of states (76 atoms, 36 k-points, 240-point k-mesh for the density of states): 3.7 min on 16 vCPUs (AMD EPYC)."]}}